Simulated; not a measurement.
{"formula": "MgRh2Ga5", "space_group": "Immm", "property": "Bader charges", "method": {"name": "r²SCAN, with Bader's analysis of the density", "program": "our DFT code", "known_error": "In our tests on over 100 crystals, our DFT code's and VASP's mean charges of an element differed by 0.01 e in the median, and by about 0.3 e at most, in perchlorates, where our DFT code's match a calculation with all the electrons."}, "notes": ["Sites are numbered by element in the order of the structure's list, and are given only where an element's atoms differ by 0.05 e or more.", "A Bader charge is not an oxidation state: in a salt it's usually smaller, and in an alloy it also counts how the atoms share the space.", "Our own script averages the atoms' charges, and gives any maximum of the density on a bond between two like atoms of a non-metal or metalloid to those atoms.", "Electrons between the atoms, as in an electride, count as an atom's unless the density has a maximum there."], "values": {"mean_charges_e": {"Mg": 1.59, "Rh": -1.21, "Ga": 0.17}, "charges_of_unlike_sites_e": {"Ga1": 0.25, "Ga2": 0.15}, "mean_basin_volumes_Å3": {"Mg": 6.6, "Rh": 21.5, "Ga": 15.5}}, "structure": {"cell": {"a": 3.192, "b": 8.192, "c": 9.71}, "sites": [["Mg", "2a", 0, 0, 0], ["Rh", "4j", 0.5, 0, 0.2447], ["Ga", "2d", 0.5, 0, 0.5], ["Ga", "8l", 0, 0.2136, 0.3583]], "relaxed_in": "r²SCAN", "starting_structure": "a calculated one from the Alexandria database"}, "ground_state": {"method": "r²SCAN", "program": "our DFT code", "energy_above_hull_meV_per_atom": 97, "magnetic_order": "none"}, "run_times": {"this_property": ["Our DFT code, r²SCAN single point with Bader charges (8 atoms, 768 k-points): 57 s on 4 vCPUs (Intel Xeon)."]}}